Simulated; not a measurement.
{"film": "amorphous In–Ga–Zn oxide (In:Ga:Zn = 2:1:3)", "defect": "an oxygen vacancy", "method": "Plane-wave PAW DFT in VASP 6.6.1, with the potentials In_d, Ga_d_GW, Zn, O and H, at 450 eV, in a periodic amorphous cell of about 72 metal atoms, made self-consistent at the one k-point (¼, ¼, ¼). Each run begins with a rough one in PBEsol, which in a charged cell gives a BRMIX warning, as it starts from neutral atoms. Every run is a single point at a structure that r²SCAN relaxed in our DFT code, in a cell that a learned potential had quenched. A defect's structure is a minimum from a search about one site. It needn't be the lowest there, nor its charge the stable one. The cell has one defect for about 100 O, and a uniform background cancels any charge. Its O are matched to the perfect film's by the least movement, which also names any vacant site, and a distance from the defect is from the nearest of that site and its H. r²SCAN and LAK are meta-GGAs, and HSE06 is a screened hybrid. A hyperfine coupling, as ESR or ENDOR sees it, is between the cell's one unpaired electron and a nucleus, with the atoms at rest, scalar relativity and no spin–orbit coupling. It has an isotropic (Fermi contact) part and a dipolar one, and its principal values include both. The core's polarisation is included for O, and left out for the metals. The nuclear g-factors are 5.586 for ¹H, −0.758 for ¹⁷O, 1.231 for ¹¹⁵In, 1.344 for ⁶⁹Ga and 0.350 for ⁶⁷Zn, from PySCF's table. An atom's spin is that within its own sphere, so the atoms' spins add up to less than one, and H's small sphere holds only about 37% of a neutral H atom's. The spread is the share of the atoms over which the spin lies, by the participation ratio of their spins' sizes. The pattern's standard deviation is that in field of all the ESR lines together, resolved splittings included, from the couplings of all the cell's In, Ga and H, taken as those isotopes, over all directions, at a g of 2 and in a much greater field. It isn't one line's width, and where one nucleus gives most of it, ESR may see separate lines. In, Ga and Zn count as bonded to O within 2.65, 2.35 and 2.5 Å, and to H within 2.45, 2.2 and 2.25, and H to O within 1.3.", "film's_making": "The film is modelled by 7 cubic, periodic and stoichiometric cells of 162 atoms, with no surface and no hydrogen of their own. A learned potential cooled each from a melt, at 10 K/ps from 1,900 to 700 K, at no pressure. 3 more of this film's cells were dropped for beginning to crystallise. r²SCAN relaxed the cells to zero pressure, though a cube keeps a shear stress of about 1 GPa, and aged them: it put a vacancy (neutral, and +2) or a proton at each O, or a hydride beside each metal atom, relaxed, undid that and relaxed again, and kept any form that was over 0.04 eV lower with no O–O or metal–metal bond. A wider search can still find lower ones. A sputtered or ALD film isn't made so, and its structure may differ.", "known_errors": "Such a form is almost never the stable one, and many sites have none. Of about 2,100, 99% lay over the mean of the two neighbouring charges in HSE06, and a neutral H atom by 1.7 to 3.2 eV. In eight small radicals in r²SCAN, each element's largest principal values were on average within 3% of those of PySCF with all electrons. In another, whose spin lies in a p orbital of O, r²SCAN's isotropic part there was 50% too large, and HSE06's 4%. At a Zn with spin in its d shell, the core's term that is left out can exceed the isotropic coupling. In six defects' cells in r²SCAN, four k-points moved the largest isotropic coupling by at most 3%, though in three the gap closed, so a larger cell, which wasn't tried, might not hold the electron so. LAK's and HSE06's values are at r²SCAN's structure, and would differ at their own. No second code has repeated a film.", "lab_check": "Against the largest principal values at ten nuclei, of interstitial Zn in ZnSe, H in CaF₂, muonium in MgO and the radicals ZnH, GaO and InO, HSE06's median miss was 5%, with eight within 30%, which passes our bars of 15% and three quarters. r²SCAN's was 5%, and LAK's 6%. But the only Ga and In among them, in GaO and InO, were 46 and 68% too small in HSE06, 30 and 44% in r²SCAN, and 10 and 12% in LAK. We found no measured coupling of a vacancy, or in a film.", "series": "Hyperfine couplings: oxygen vacancies in amorphous In–Ga–Zn oxide (In:Ga:Zn = 2:1:3)", "cell": {"name": "cell 4, site 117", "atoms_with_no_defect": "In24 Ga12 Zn36 O90", "side_Å": 12.63, "film's_density_g/cm³": 6.06}, "charge": "+1", "metals_about_the_vacant_site_in_the_perfect_film": "In2Zn2", "atoms_within_4_Å_of_the_defect_or_described_below,_by_their_numbers_in_this_cell,_xyz_in_Å": "the vacant site: 0.00 0.00 0.00; Zn 39: 0.91 -1.45 1.06; In 17: -1.82 -0.12 0.92; In 20: 0.84 2.00 0.93; O 129: 1.74 0.21 1.83; O 127: -0.84 1.37 2.08; O 88: 1.80 1.75 -0.91; O 77: -0.57 -1.32 2.33; Zn 65: 1.54 0.47 -2.35; O 100: 0.06 -3.03 0.10; O 134: -0.34 1.02 -2.88; O 117: 1.16 -1.41 -2.70; O 128: -3.02 1.20 -0.38; O 73: -0.36 3.28 -0.23; In 4: -1.71 2.47 -1.67; Zn 49: 0.68 -2.99 -1.76; In 21: 0.37 0.20 3.61; Zn 46: -0.63 -0.81 -3.64; O 96: 2.17 -2.63 2.05; In 15: -1.77 -2.96 2.67; In 18: -4.06 0.31 -2.11", "about_this_form": ["A wider search in r²SCAN has since found a lower form at this site and charge.", "In r²SCAN this form's highest filled level lies over the conduction edge or within 0.6 eV of it, so in a larger cell the band may take its electrons."], "electrons": "one more than O²⁻, OH⁻, H⁻ and H₂ need", "spin's_spread": {"r²SCAN": 0.05, "LAK": 0.044, "HSE06": 0.037}, "atom_with_the_most_spin_in_its_sphere": {"r²SCAN": "In 17", "LAK": "In 17", "HSE06": "In 17"}, "nuclei,_which_are_any_H_and_the_atoms_with_the_most_spin_or_contact_density": [{"nucleus": "¹¹⁵In of atom 17", "neighbours": "O at 2.13, 2.14, 2.21 and 2.23 Å; nearest metal Zn at 3.04 Å", "from_the_defect_Å": 2.05, "in_the_perfect_film": "O at 2.11, 2.12, 2.12, 2.15 and 2.25 Å; nearest metal Zn at 3.01 Å", "moved_from_there_Å": 0.2, "spin_in_s,_p_and_d": {"r²SCAN": "0.129 0.061 0.005", "LAK": "0.142 0.070 0.001", "HSE06": "0.157 0.062 0.007"}, "isotropic_coupling_MHz": {"r²SCAN": 4099, "LAK": 4330, "HSE06": 4531}, "principal_values_MHz": {"r²SCAN": [4033, 4035, 4229], "LAK": [4253, 4258, 4478], "HSE06": [4458, 4461, 4673]}}, {"nucleus": "¹⁷O of atom 128", "neighbours_(and_how_many_O_each_metal_has)": "Zn at 2.02 Å (4 O), In at 2.21 Å (5 O), In at 2.21 Å (4 O), In at 2.23 Å (6 O)", "from_the_defect_Å": 3.27, "in_the_perfect_film": "Zn at 2.02 Å (4 O), In at 2.15 Å (5 O), In at 2.23 Å (6 O), In at 2.24 Å (5 O)", "moved_from_there_Å": 0.11, "spin_in_s,_p_and_d": {"r²SCAN": "0.011 0.052 0.000", "LAK": "0.011 0.060 0.000", "HSE06": "0.012 0.054 0.000"}, "isotropic_coupling_MHz": {"r²SCAN": -101, "LAK": -102, "HSE06": -110}, "principal_values_MHz": {"r²SCAN": [-91, -91, -121], "LAK": [-91, -92, -122], "HSE06": [-99, -99, -132]}}, {"nucleus": "¹⁷O of atom 77", "neighbours_(and_how_many_O_each_metal_has)": "Zn at 1.96 Å (4 O), In at 2.06 Å (5 O), In at 2.20 Å (6 O), In at 2.23 Å (4 O)", "from_the_defect_Å": 2.74, "in_the_perfect_film": "Zn at 1.97 Å (4 O), In at 2.06 Å (5 O), In at 2.19 Å (6 O), In at 2.25 Å (5 O)", "moved_from_there_Å": 0.09, "spin_in_s,_p_and_d": {"r²SCAN": "0.006 0.049 0.000", "LAK": "0.006 0.052 0.000", "HSE06": "0.007 0.052 0.000"}, "isotropic_coupling_MHz": {"r²SCAN": -52.1, "LAK": -54.9, "HSE06": -59.2}, "principal_values_MHz": {"r²SCAN": [-42.1, -42.4, -71.9], "LAK": [-45.0, -45.2, -74.4], "HSE06": [-48.1, -48.6, -80.9]}}, {"nucleus": "⁶⁷Zn of atom 39", "neighbours": "O at 1.96, 1.99, 2.01 and 2.04 Å; nearest metal Zn at 2.80 Å", "from_the_defect_Å": 2.01, "in_the_perfect_film": "O at 1.94, 1.96, 1.97 and 2.04 Å; nearest metal Zn at 2.81 Å", "moved_from_there_Å": 0.15, "spin_in_s,_p_and_d": {"r²SCAN": "0.004 0.003 0.006", "LAK": "0.002 0.002 0.007", "HSE06": "0.004 0.003 0.005"}, "isotropic_coupling_MHz": {"r²SCAN": 16.4, "LAK": 11.2, "HSE06": 17.9}, "principal_values_MHz": {"r²SCAN": [14.2, 16.1, 18.8], "LAK": [8.7, 10.8, 14.0], "HSE06": [16.0, 17.3, 20.5]}}, {"nucleus": "¹¹⁵In of atom 21", "neighbours": "O at 2.09, 2.20, 2.21, 2.21, 2.25 and 2.27 Å; nearest metal Zn at 3.03 Å", "from_the_defect_Å": 3.64, "in_the_perfect_film": "O at 2.09, 2.17, 2.18, 2.19, 2.22 and 2.24 Å; nearest metal Zn at 3.00 Å", "moved_from_there_Å": 0.1, "spin_in_s,_p_and_d": {"r²SCAN": "0.004 0.000 0.000", "LAK": "0.003 -0.001 0.000", "HSE06": "0.004 0.000 0.000"}, "isotropic_coupling_MHz": {"r²SCAN": 117, "LAK": 93, "HSE06": 119}, "principal_values_MHz": {"r²SCAN": [116, 117, 118], "LAK": [92, 93, 94], "HSE06": [118, 119, 120]}}, {"nucleus": "¹¹⁵In of atom 15", "neighbours": "O at 2.06, 2.06, 2.08, 2.17 and 2.29 Å; nearest metal Zn at 3.28 Å", "from_the_defect_Å": 4.36, "in_the_perfect_film": "O at 2.06, 2.06, 2.08, 2.16 and 2.28 Å; nearest metal Zn at 3.30 Å", "moved_from_there_Å": 0.05, "spin_in_s,_p_and_d": {"r²SCAN": "0.003 0.000 0.000", "LAK": "0.002 -0.001 0.000", "HSE06": "0.003 0.000 0.000"}, "isotropic_coupling_MHz": {"r²SCAN": 83.3, "LAK": 62.7, "HSE06": 85.7}, "principal_values_MHz": {"r²SCAN": [82.4, 83.1, 84.5], "LAK": [61.7, 62.5, 63.9], "HSE06": [84.5, 85.3, 87.2]}}, {"nucleus": "¹¹⁵In of atom 18", "neighbours": "O at 2.06, 2.16, 2.16, 2.20 and 2.21 Å; nearest metal Zn at 2.99 Å", "from_the_defect_Å": 4.58, "in_the_perfect_film": "O at 2.07, 2.10, 2.16, 2.20 and 2.24 Å; nearest metal Zn at 3.01 Å", "moved_from_there_Å": 0.07, "spin_in_s,_p_and_d": {"r²SCAN": "0.003 0.000 0.000", "LAK": "0.002 0.000 0.000", "HSE06": "0.002 0.000 0.000"}, "isotropic_coupling_MHz": {"r²SCAN": 81.7, "LAK": 59.0, "HSE06": 71.5}, "principal_values_MHz": {"r²SCAN": [80.7, 81.1, 83.2], "LAK": [58.1, 58.6, 60.4], "HSE06": [70.4, 70.6, 73.4]}}], "ESR_pattern's_standard_deviation_mT": {"whole": {"r²SCAN": 421.2, "LAK": 444.7, "HSE06": 465.4}, "without_the_nucleus_that_adds_most": {"r²SCAN": 21.6, "LAK": 15.9, "HSE06": 20.1}}, "run_times": ["r²SCAN single point with spin, and hyperfine couplings, in VASP (161 atoms): 1,467 s on 16 vCPUs (Intel Xeon).", "LAK single point with spin, and hyperfine couplings, in VASP (161 atoms): 3,285 s on 16 vCPUs (AMD EPYC).", "HSE06 single point with spin, and hyperfine couplings, in VASP (161 atoms): 4,167 s on 32 vCPUs (Intel Xeon)."]}